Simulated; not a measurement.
{"formula": "C5H4BrNO", "space_group": "Pna2_1", "property": "effective masses", "method": {"name": "r²SCAN+rVV10 without spin–orbit coupling or phonons, as the bare bands' conductivity masses, averaged over each edge's carriers at 300 K", "program": "The DFT code and BoltzTraP2 26.3.1"}, "notes": ["A carrier's mass is the harmonic mean over directions.", "The distance to the next band is the least at one k-point, among the states within 0.1 eV of the edge.", "A density-of-states mass gives the effective density of states at 300 K, and can lie under the conductivity mass where a band isn't parabolic.", "Values are capped at 50 mₑ. A heavier mass is only rough, and the interpolation's noise can make it far too light.", "Coordinates of k are in the reciprocal axes of the conventional cell.", "The remaining notes are on the crystal's structure and ground state.", "In a crystal of molecules, the gap in r²SCAN+rVV10 was typically 35 to 45% narrower than by G₀W₀ in our tests."], "structure": {"cell": {"a": 11.43, "b": 12.667, "c": 3.832}, "sites": [["C", "4a", 0.0586, 0.1108, 0], ["C", "4a", 0.1104, 0.2669, 0.259], ["C", "4a", 0.1745, 0.0858, 0.9348], ["C", "4a", 0.2305, 0.2499, 0.2077], ["C", "4a", 0.2391, 0.656, 0.5385], ["H", "4a", -0.0132, 0.0599, 0.923], ["H", "4a", 0.1093, 0.8004, 0.7591], ["H", "4a", 0.1475, 0.6392, 0.4898], ["H", "4a", 0.1975, 0.0122, 0.8078], ["O", "4a", 0.193, 0.8207, 0.8212], ["N", "4a", 0.0283, 0.2007, 0.1607], ["Br", "4a", 0.0613, 0.3943, 0.4776]], "relaxed_in": "r²SCAN+rVV10", "starting_structure": "a measured one from the Crystallography Open Database"}, "values": {"electron_mass_mₑ": 5.6, "electron_masses_by_direction_mₑ": {"along c": 3.7, "along a": 4.1, "along b": 41}, "electron_density_of_states_mass_mₑ": 6.9, "effective_density_of_conduction_states_at_300_K_per_cm3": 4.5e+20, "conduction_bottom_at": "zone-boundary point k = (0, 0, 0.5)", "distance_to_the_next_conduction_band_eV": 0.0, "hole_mass_mₑ": 28, "hole_masses_by_direction_mₑ": {"along c": 17, "along a": 24, "along b": "over 50"}, "hole_density_of_states_mass_mₑ": 25, "effective_density_of_valence_states_at_300_K_per_cm3": 3.1e+21, "valence_top_at": "near k = (0.33, 0.44, 0.33)", "distance_to_the_next_valence_band_eV": 0.0}, "ground_state": {"method": "r²SCAN+rVV10", "program": "dft", "energy_above_hull_meV_per_atom": 320, "magnetic_order": "none"}, "notes_on_the_results": {"notes": ["Two bands meet at the conduction bottom, to within 5 meV.", "Holes, whose edge lies at a point near k = (0.33, 0.44, 0.33): 16.9 mₑ along c, 24.3 along a and 160 along b, with a harmonic mean of 28.2. Their density-of-states mass, with all bands and valleys, is 24.7 mₑ. At the edge's own wavevector, the next band lies 0.02 eV lower. Among the states within 0.1 eV of the edge, that vertical distance falls to zero."], "on_the_method": {"known_error": "We have no test on crystals of molecules or on bands as narrow as its electrons' and holes', whose masses depend strongly on the functional, and whose real carriers often hop as small polarons."}}, "run_times": {"this_property": ["r²SCAN+rVV10 single point with band energies, 6 runs (48 atoms, 20 k-points): from 12 s (bands at 28 k-points) to 2.6 min (bands at 320 k-points) on 16 vCPUs, summing to 5.2 min.", "BoltzTraP2, band interpolation and Boltzmann transport (48 atoms, 8 bands, 125 irreducible k-points): 4 s on 4 vCPUs (AMD EPYC).", "Together these used 83 vCPU-minutes."]}}